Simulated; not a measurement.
{"formula": "Li2Y2Ge3", "space_group": "Cmcm", "property": "electric field gradients and quadrupole couplings", "method": {"name": "r²SCAN", "program": "dft", "known_error": "In our tests on 74 crystals, 83 quadrupole couplings of various elements lay typically 10% from the measured ones, and within 25% four times in five, though small ones can be far off."}, "notes": ["The gradients are for atoms at rest. Vzz is the tensor's principal value of largest size. A coupling is the size of eQVzz/h, for the isotope's tabulated quadrupole moment Q (Stone, IAEA, INDC(NDS)-0833, 2021). A site's number counts its element's sites in the structure's order."], "caution": "Some of these results are doubtful; see the notes after them.", "structure": {"cell": {"a": 4.311, "b": 18.269, "c": 6.793}, "sites": [["Li", "8f", 0, 0.1924, 0.0613], ["Y", "4c", 0, 0.3437, 0.25], ["Y", "4c", 0, 0.5537, 0.25], ["Ge", "4c", 0, 0.7213, 0.25], ["Ge", "8f", 0, 0.063, 0.5648]], "relaxed_in": "r²SCAN", "starting_structure": "a calculated one, made by putting other elements into a structure from the Materials Project or the Crystallography Open Database and relaxing it with the learned potential PET-OMat"}, "values": {"sites": {"Li": {"Vzz_1e21_V_per_m2": -0.06, "asymmetry": 0.55, "Vzz_axis": "along a", "isotope": "7Li", "quadrupole_coupling_size_MHz": 0.059, "highest_NQR_line_MHz": 0.031}, "Y1": {"Vzz_1e21_V_per_m2": 4.33, "asymmetry": 0.58}, "Y2": {"Vzz_1e21_V_per_m2": 2.91, "asymmetry": 0.5}, "Ge1": {"Vzz_1e21_V_per_m2": 6.96, "asymmetry": 0.3, "isotope": "73Ge", "quadrupole_coupling_size_MHz": 33.0, "highest_NQR_line_MHz": 5.46}, "Ge2": {"Vzz_1e21_V_per_m2": -8.19, "asymmetry": 0.64, "isotope": "73Ge", "quadrupole_coupling_size_MHz": 38.8, "highest_NQR_line_MHz": 6.25}}}, "ground_state": {"method": "r²SCAN", "program": "dft", "energy_above_hull_meV_per_atom": 0, "magnetic_order": "none"}, "notes_on_the_results": {"notes": ["At Y1, Y2, Ge1 and Ge2, a coarser mesh of k-points may change the gradient by up to a quarter, or by 0.04 × 10²¹ V/m² where it is small."]}, "run_times": {"this_property": ["r²SCAN single point with electric field gradients, 2 runs (14 atoms): 15 s (360 k-points) and 26 s (750 k-points) on 16 vCPUs (Intel Xeon)."]}}